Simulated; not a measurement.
{"film": "amorphous Si₂N₂O", "guest": "Cd", "method": "Plane-wave PAW DFT in our DFT code, at Γ, in fixed periodic cells with one added atom of the guest. Many starts were proposed by a learned potential, and r²SCAN found every structure here, with a cutoff of 330 eV, coarse grids and a held total spin. Energies are single points at those structures, with a free spin and the program's search for lower electronic states, in r²SCAN, r²SCAN+rVV10 and PBEsol at 570 eV, and in HSE06 and DD-PBE0 at 510 eV. (The cutoffs are smooth, and the program's warnings quote their upper ends, 10% higher.) Another method may prefer another site, spin or path than r²SCAN's. DD-PBE0 is PBE0 with 1/ε∞ of exact exchange, here 0.3. A full shell with a wide gap was tested for a magnetic state only in r²SCAN. There is no spin–orbit coupling, and no thermal or zero-point term. A cell's highest filled and lowest empty Kohn–Sham levels are given where they lie at the guest, shifted for its images, which can put them outside the gap.", "cells": "The film is modelled by 6 periodic cells, with no surface, which were chosen from 32 for a low energy, a wide gap and few dangling bonds. First the learned potential PET-MAD-S 1.6 quenched 1 from the melt at a median rate of about 60 K/ps, with springs to keep hot anions from pairing; learned NEP potentials quenched 5 from the melt at a median rate of about 4 K/ps and a chosen density, with springs against gas molecules, and the learned PET-MAD-S 1.6 annealed those. r²SCAN, in an earlier build of our DFT code, then aged each by keeping whichever of over 100 local disturbances lowered it, and r²SCAN+rVV10 relaxed it to zero stress. This record uses 3 of them.", "check_against_measurements": "We found no measured energy of solution or charge level to check these against. Ten ions' bonds in silica, two silicate glasses and As₂Se₃ were a mean of 3.7% from those in X-ray absorption, and mostly too long, which missed our mark of 3%. The measured ions have compensating charges nearby, which these lack, and six are in a glass of another composition.", "known_errors": "Cells scatter by a median 0.14 eV, and in 10 trials another seed's first search moved the stablest energy by a mean of 0.15 eV (each about 6% of a typical one), and at worst by 0.65 eV. In cells four times as large, 9 energies at charge +1 moved by a mean of 0.02 eV (about 1%), 16 at +2 by 0.10 eV (2%), and 10 at higher charges by 0.25 eV (5%), and at worst by 0.53 eV. About a tenth of charged sites have a potential that is centred away from the guest, and can be further off. VASP's r²SCAN, at the same structures, differed from 21 energies of solution by a mean of 0.04 eV (1.5%). A search twice as hard found a site over 0.1 eV lower for 16 of 81 charges, and ended that much higher for 3. Real films have rarer and deeper sites, and other defects, than a few small cells do, and their density may differ.", "film_alone": {"atoms_in_a_cell": {"N": 44, "O": 22, "Si": 44}, "density_g_per_cm3": 2.84, "r²SCAN_permittivity_at_Γ_as_a_median_of_three_cells": {"static": 6.3, "optical": 3.3}, "gap_at_Γ_eV": {"r²SCAN": 3.74, "r²SCAN+rVV10": 3.68, "PBEsol": 3.19, "HSE06": 4.68, "DD-PBE0": 5.89}, "flaws_summed_over_these_cells": {"O with 3 bonds": 1, "Si with 5 bonds": 1, "N with 4 bonds": 1, "N with 2 bonds": 1}}, "definitions": "An energy of solution is that of moving one atom from its own crystal (hcp Cd, relaxed in each semilocal method on a dense mesh), or from the vacuum, to the lowest site found in a cell. Any electrons go to or from the middle of that method's gap. A real contact sets another Fermi level, and each eV higher adds the charge × 1 eV, so a negative energy needn't mean that the metal dissolves. A charge is the whole cell's, and needn't be the guest's oxidation state. Its images are corrected by Kumagai and Oba's scheme. Charges from 0 to +2 were tried. A learned potential relaxed over 100 starts in a cell, in its voids and its bonds, and at each charge r²SCAN relaxed the lowest few and some others. In cell 3 r²SCAN also started from low sites found there for Ga. In cell 1 r²SCAN also started from low sites found there for Ca. In cell 2 r²SCAN also started from low sites found there for Mg. The guest replaces no atom, so a slow reaction with the film could end lower. A charge has values only if r²SCAN leaves no loose electron, hole or spin in the film in at least half of the cells, though the film's own bonds may take up or give a pair of electrons. A level under 0 or over the gap lies in a band. Two of the film's atoms count as bonded up to 0.33 Å over their covalent radii's sum, unless both are Si, Ge, B or P and they share two or more N, O or C neighbours. A bond is listed as broken or made only if their distance also changes by over 0.5 Å, and a metal's contacts with metals, Si or Ge aren't listed.", "stablest_charge_at_mid-gap": {"r²SCAN": "0", "r²SCAN+rVV10": "0", "PBEsol": "0", "HSE06": "0", "DD-PBE0": "0"}, "its_mean_energy_of_solution_eV": {"from_its_crystal": {"r²SCAN": 1.34, "r²SCAN+rVV10": 1.15, "PBEsol": 1.31}, "from_the_free_atom": {"r²SCAN": 0.27, "r²SCAN+rVV10": -0.18, "PBEsol": 0.11, "HSE06": 0.74, "DD-PBE0": 0.72}}, "mean_charge_levels_over_the_valence_edge_eV": {"r²SCAN": {"+2/0": 1.2}, "r²SCAN+rVV10": {"+2/0": 1.19}, "PBEsol": {"+2/0": 0.98}, "HSE06": {"+2/0": 1.87}, "DD-PBE0": {"+2/0": 2.54}}, "methods_agree_on": {"the_stablest_charge": true, "the_sign_from_its_crystal": true, "the_sign_from_the_free_atom": false}, "by_charge": {"0": {"mean_from_its_crystal_eV": {"r²SCAN": 1.34, "r²SCAN+rVV10": 1.15, "PBEsol": 1.31}, "mean_from_the_free_atom_eV": {"r²SCAN": 0.27, "r²SCAN+rVV10": -0.18, "PBEsol": 0.11, "HSE06": 0.74, "DD-PBE0": 0.72}, "r²SCAN_lowest_sites": {"cell 1": {"from_its_crystal_eV": 1.54, "film's_bonds_changed": "none", "neighbours_Å": "none (the nearest is O at 2.72)", "guest's_Bader_charge_e": 0.22, "cell's_moment_μB": 0, "highest_filled_level": {"over_the_film's_valence_edge_eV": 1.78, "share_on_the_guest": 0.58}}, "cell 2": {"film's_bonds_changed": {"broken": {"Si–O": 2}, "made": {"Si–O": 1}}, "neighbours_Å": "Si 2.62, O 2.66, N 2.71", "guest's_Bader_charge_e": 0.48, "cell's_moment_μB": 0, "highest_filled_level": {"over_the_film's_valence_edge_eV": 0.36, "share_on_the_guest": 0.37}, "lowest_empty_level": {"over_the_film's_valence_edge_eV": 3.26, "share_on_the_guest": 0.34}}, "cell 3": {"from_its_crystal_eV": 1.42, "film's_bonds_changed": {"broken": {"Si–N": 3}, "made": {"Si–N": 2}}, "neighbours_Å": "N 2.26, N 2.44, Si 2.45, N 2.49, N 2.60", "guest's_Bader_charge_e": 0.71, "cell's_moment_μB": 0, "highest_filled_level": {"over_the_film's_valence_edge_eV": 0.28, "share_on_the_guest": 0.23}, "atoms_within_3.6_Å_of_the_guest_xyz": "N 0.98 1.98 -0.48; N -0.83 0.78 2.17; Si 1.36 -1.80 0.95; N 1.33 -0.81 -1.93; N -2.56 0.44 -0.17; Si -2.42 0.80 1.57; N -0.89 1.24 -2.62; Si -2.16 1.67 -1.37; Si 0.51 0.21 -3.10; N 2.96 -1.14 0.53; N 0.78 -1.70 2.62; Si 2.92 -0.73 -1.16; Si 2.60 1.94 -0.11; Si 0.12 3.29 0.11; Si -0.02 -0.31 3.29; O 2.76 1.43 1.49; N -1.57 3.06 -0.40"}}}, "+1": {"mean_from_its_crystal_eV": {"r²SCAN": 2.1, "r²SCAN+rVV10": 1.9, "PBEsol": 2.11}, "mean_from_the_free_atom_eV": {"r²SCAN+rVV10": 0.57, "PBEsol": 0.91, "HSE06": 1.3, "DD-PBE0": 1.2}, "r²SCAN_lowest_sites": {"cell 1": {"from_its_crystal_eV": 1.95, "charge_correction_in_that_eV": 0.29, "film's_bonds_changed": "none", "neighbours_Å": "O 2.42, O 2.46, O 2.51", "guest's_Bader_charge_e": 0.83, "cell's_moment_μB": 1.0, "guest's_Hirshfeld_moment_μB": 0.61, "highest_filled_level": {"over_the_film's_valence_edge_eV": 0.56, "share_on_the_guest": 0.58}, "lowest_empty_level": {"over_the_film's_valence_edge_eV": 1.7, "share_on_the_guest": 0.57}}, "cell 2": {"charge_correction_in_that_eV": 0.34, "film's_bonds_changed": {"broken": {"Si–O": 2}, "made": {"Si–O": 1}}, "neighbours_Å": "N 2.43, N 2.56, O 2.62", "guest's_Bader_charge_e": 0.77, "cell's_moment_μB": 1.0, "guest's_Hirshfeld_moment_μB": 0.56, "highest_filled_level": {"over_the_film's_valence_edge_eV": 0.61, "share_on_the_guest": 0.53}, "lowest_empty_level": {"over_the_film's_valence_edge_eV": 1.65, "share_on_the_guest": 0.5}, "atoms_within_3.6_Å_of_the_guest_xyz": "N -1.53 1.89 0.09; N 2.12 0.58 -1.30; O 1.73 1.69 1.02; O 0.31 -2.47 1.50; O 0.43 -0.25 -2.92; Si 2.75 -1.07 -1.43; Si -1.30 2.49 1.73; N -0.11 1.80 2.77; Si -3.09 1.16 -0.38; Si 2.81 1.77 -0.21; N 2.84 -1.73 0.11; N -3.29 -0.47 -0.80; Si 1.99 -2.45 1.40; O -0.56 2.46 -2.50"}, "cell 3": {"from_its_crystal_eV": 2.48, "charge_correction_in_that_eV": 0.27, "film's_bonds_changed": "none", "neighbours_Å": "N 2.27, N 2.43, N 2.62, N 2.74, Si 2.96", "guest's_Bader_charge_e": 0.66, "cell's_moment_μB": 1.0, "guest's_Hirshfeld_moment_μB": 0.49, "highest_filled_level": {"over_the_film's_valence_edge_eV": 0.33, "share_on_the_guest": 0.49}, "lowest_empty_level": {"over_the_film's_valence_edge_eV": 1.44, "share_on_the_guest": 0.45}}}}, "+2": {"mean_from_its_crystal_eV": {"r²SCAN": 2.69, "r²SCAN+rVV10": 2.45, "PBEsol": 2.54}, "mean_from_the_free_atom_eV": {"r²SCAN": 1.62, "r²SCAN+rVV10": 1.12, "PBEsol": 1.35, "HSE06": 1.67, "DD-PBE0": 1.53}, "r²SCAN_lowest_sites": {"cell 1": {"from_its_crystal_eV": 2.99, "charge_correction_in_that_eV": 1.09, "film's_bonds_changed": "none", "neighbours_Å": "O 2.20, O 2.29, O 2.39, N 2.60", "guest's_Bader_charge_e": 1.4, "cell's_moment_μB": 0, "lowest_empty_level": {"over_the_film's_valence_edge_eV": 1.27, "share_on_the_guest": 0.48}, "atoms_within_3.6_Å_of_the_guest_xyz": "O -0.05 2.17 0.38; O 0.56 -2.22 0.07; O 1.99 0.36 -1.27; N -2.52 -0.49 -0.39; O -1.15 1.04 2.49; Si -0.90 -2.95 -0.37; N -1.94 1.92 -1.59; N -1.19 -2.24 -1.95; Si -1.02 3.05 -0.68; Si -3.10 1.09 -0.63; Si -2.61 -1.27 -1.96; Si 0.71 3.04 1.62; Si 2.03 -0.09 -2.93; N -2.13 -2.72 0.93; Si 3.51 0.59 -0.48"}, "cell 3": {"from_its_crystal_eV": 2.98, "charge_correction_in_that_eV": 1.01, "film's_bonds_changed": {"broken": {"Si–N": 2}, "made": {"Si–N": 2}}, "neighbours_Å": "N 2.19, N 2.30, N 2.30, N 2.68", "guest's_Bader_charge_e": 1.18, "cell's_moment_μB": 0, "lowest_empty_level": {"over_the_film's_valence_edge_eV": 1.35, "share_on_the_guest": 0.4}}}}}, "doubts": ["Some of these results are doubtful; see the notes after them."], "notes_on_the_results": {"doubts": ["No lower charge than the stablest was tried.", "At charge 0 in cell 2, the guest binds to or undoes a flaw of the cell's own (O with 3 bonds), which may hold some of the charge, and may be rarer in a real film.", "At charge 0 in cell 2, the film ends 0.26 eV lower in r²SCAN once the guest is taken out again, and that gain isn't counted.", "At charge 0 in cell 3, the guest binds to or undoes a flaw of the cell's own (N with 2 bonds), which may hold some of the charge, and may be rarer in a real film.", "At charge +1 in cell 2, the guest binds to or undoes a flaw of the cell's own (O with 3 bonds), which may hold some of the charge, and may be rarer in a real film.", "At charge +1 in cell 2, the film ends 0.26 eV lower in r²SCAN once the guest is taken out again, and that gain isn't counted.", "At charge +1 in cell 3, the guest binds to or undoes a flaw of the cell's own (N with 2 bonds), which may hold some of the charge, and may be rarer in a real film.", "At charge +2 in cell 3, the guest binds to or undoes a flaw of the cell's own (N with 2 bonds), which may hold some of the charge, and may be rarer in a real film."]}, "run_times": ["the guest's starting places, by geometry alone, 3 runs: 10 to 17 s each on 4 vCPUs (AMD EPYC 9755).", "relaxations with a learned potential, and not DFT, 18 runs (111 atoms): 5 to 30 s each on one shared H100.", "relaxations at each charge, in r²SCAN at the searches' cutoff, in our DFT code, 3 runs (111 atoms): 48 to 54 s each on one H100.", "relaxations at each charge, in r²SCAN at the searches' cutoff, in our DFT code, 9 runs (111 atoms): 32 to 179 s each on 4 vCPUs (AMD EPYC 9755).", "single points in r²SCAN, then r²SCAN+rVV10, then PBEsol, with the search for lower states, in our DFT code, 12 runs (110 to 111 atoms): 54 to 215 s each on 8 vCPUs (AMD EPYC, AMD EPYC 9755).", "single points in HSE06, then DD-PBE0, with the search for lower states, in our DFT code, 3 runs (110 atoms): 12 to 15 s each on one H200.", "relaxations of the film with the guest taken out, in r²SCAN at the searches' cutoff, in our DFT code, 3 runs (110 atoms): 130 to 178 s each on 4 vCPUs (AMD EPYC 9755).", "single points in HSE06, then DD-PBE0, with the search for lower states, in our DFT code, 9 runs (111 atoms): 14 to 24 s each on one H100.", "single points in r²SCAN, with the search for lower states, in our DFT code, 2 runs (110 atoms): 81 to 173 s each on 8 vCPUs (AMD EPYC 9755).", "the free atom in r²SCAN, in our DFT code (1 atoms): 21 s on 8 vCPUs (AMD EPYC).", "the free atom in r²SCAN+rVV10, in our DFT code (1 atoms): 33 s on 8 vCPUs (AMD EPYC).", "the free atom in PBEsol, in our DFT code (1 atoms): 8 s on 8 vCPUs (AMD EPYC).", "the free atom in HSE06, in our DFT code (1 atoms): 29 s on 8 vCPUs (AMD EPYC).", "the free atom in DD-PBE0, in our DFT code (1 atoms): 51 s on 8 vCPUs (AMD EPYC).", "the guest's own crystal, relaxed in r²SCAN, in our DFT code (2 atoms): 21 s on 8 vCPUs (AMD EPYC).", "the guest's own crystal, relaxed in r²SCAN+rVV10, in our DFT code (2 atoms): 26 s on 8 vCPUs (AMD EPYC).", "the guest's own crystal, relaxed in PBEsol, in our DFT code (2 atoms): 16 s on 8 vCPUs (AMD EPYC)."]}